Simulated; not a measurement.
{"material": "amorphous Ge₂₀As₁₉Se₃₇S₂₄", "nominal_atomic_percent": {"As": 19.0, "Ge": 20.0, "S": 24.0, "Se": 37.0}, "how_its_cells_were_made": "A learned potential (a NEP) cooled 6 melts of about 100 atoms (starting temperature 1200 K) at 0.7 K/ps, under 0.3 GPa, and another, PET-MAD, annealed them. VASP, in r²SCAN+rVV10 without spin, then relaxed each glass's atoms and volume at 0 K. The melts were cooled under a load, which was chosen to bring six trial glasses near their measured densities. So fast a quench leaves more disorder than a real glass has, and the composition may really crystallise or unmix.", "cell": "Number 3 of 6. One cell's values scatter about the glass's.", "atoms_in_the_cell": {"As": 18, "Ge": 19, "S": 23, "Se": 36}, "structure": {"method": "A learned potential's quench, last relaxed in r²SCAN+rVV10 by our DFT code.", "cubic_cell_side_angstrom": 14.059, "positions_angstrom": {"As": [[2.48, 9.31, 11.14], [1.01, 11.88, 8.72], [3.36, 6.0, 4.5], [10.1, 10.21, 7.02], [12.91, 5.2, 6.95], [6.51, 7.86, 8.05], [2.08, 10.5, 0.85], [1.87, 11.73, 11.14], [2.49, 4.96, 6.69], [9.67, 6.58, 1.19], [1.16, 1.78, 11.0], [2.9, 12.9, 13.99], [1.65, 4.29, 11.12], [1.48, 7.95, 1.67], [11.74, 13.13, 0.66], [4.03, 1.76, 2.05], [6.09, 8.3, 0.16], [8.64, 7.53, 4.56]], "Ge": [[10.03, 11.38, 12.34], [13.03, 10.13, 11.07], [8.77, 13.87, 11.34], [11.39, 12.3, 4.25], [2.7, 10.02, 4.18], [9.15, 3.19, 10.54], [3.97, 10.41, 7.63], [6.08, 0.57, 4.42], [6.39, 5.93, 2.66], [5.54, 0.39, 12.9], [12.59, 2.31, 1.41], [12.25, 2.96, 12.01], [13.69, 5.52, 13.92], [9.24, 13.6, 5.66], [6.37, 4.66, 8.82], [9.56, 6.11, 8.38], [4.19, 2.21, 9.73], [0.31, 3.86, 4.06], [3.91, 13.01, 5.59]], "S": [[5.09, 12.44, 13.72], [1.86, 9.85, 8.09], [11.79, 10.5, 5.51], [8.41, 5.02, 2.28], [13.5, 1.81, 13.48], [4.17, 12.64, 7.76], [1.25, 3.24, 5.99], [3.16, 9.25, 13.29], [6.26, 1.31, 2.35], [5.79, 12.41, 4.53], [11.04, 9.45, 11.79], [10.62, 4.39, 9.35], [10.1, 2.75, 12.52], [11.4, 0.09, 5.53], [10.94, 13.32, 11.68], [0.01, 11.66, 12.35], [5.04, 6.41, 9.06], [4.06, 1.16, 5.28], [6.73, 8.0, 3.39], [12.39, 4.53, 1.47], [3.84, 10.18, 2.27], [5.44, 2.83, 7.99], [3.93, 3.94, 11.11]], "Se": [[4.5, 9.32, 5.61], [10.62, 1.02, 1.62], [0.34, 8.22, 11.03], [4.99, 0.15, 10.61], [9.09, 12.37, 3.63], [13.38, 7.72, 0.71], [2.02, 4.97, 2.82], [10.21, 8.22, 2.86], [13.0, 1.95, 10.02], [8.26, 7.69, 13.58], [1.82, 12.06, 4.99], [0.81, 8.63, 3.89], [11.39, 7.11, 7.26], [0.79, 6.63, 7.19], [13.0, 12.23, 2.54], [12.51, 5.23, 4.58], [2.88, 13.71, 2.16], [1.84, 4.78, 13.52], [7.89, 5.11, 7.02], [7.82, 0.87, 13.25], [0.0, 1.7, 3.14], [5.62, 9.8, 9.21], [8.94, 12.26, 7.6], [8.19, 9.61, 5.71], [5.06, 6.21, 0.75], [7.87, 1.46, 5.68], [12.6, 5.33, 11.85], [4.25, 2.19, 13.77], [2.1, 1.74, 8.78], [8.46, 7.87, 9.54], [7.95, 11.64, 11.22], [12.81, 11.19, 8.98], [8.81, 1.15, 9.38], [5.34, 4.57, 4.32], [7.23, 4.43, 11.03], [9.98, 11.49, 0.65]]}}, "density": {"method": "The volume that VASP's r²SCAN+rVV10 gave after the learned potential's quench.", "known_error": "It was about 4% under the measured density in 32 chalcogenide glasses and films.", "g_per_cm3": 3.77}, "thermal_conductivity": {"method": "Calculated by the harmonic theory of Allen and Feldman, in r²SCAN+rVV10 without spin, by our plane-wave PAW DFT code. That relaxed the cell's atoms again at its volume, to 0.003 eV/Å, and found its force constants by perturbation theory, at 300 eV and Γ. They were interpolated to 4×4×4 wavevectors. The long-ranged forces of the Born charges are left out in this cell, where the filled and empty levels at that k-point, which may be a defect's, lie within 0.5 eV, and the levels there are smeared by 0.05 eV. A mode's diffusivity sums its couplings to the others by the heat flux, and we gave that sum's delta function a Gaussian's standard deviation of 0.52 meV, which is four spacings of the lower half of the modes. The modes have Bose–Einstein statistics, and the structure is frozen at every temperature. Anharmonicity, the long free paths of sound waves, any electrons' heat and a film's interfaces are left out.", "known_error": "It usually reads low, and it failed its check on changes. For about 35 chalcogenide glasses and films at room temperature, it gave a median of about 0.75 of the measured value, and 0.6 to 1.15 for eight in ten. Most bulk selenides read about 0.7, as did Ge₂Sb₂Te₅, the best-measured film, while one laboratory's films and two Te-rich glasses mostly read high. It followed the changes among bulk Ge–Ga–Se glasses, but among like tellurides it did worse than assuming none. Other temperatures are unchecked, and many such glasses soften or crystallise below 600 K.", "at_300_k_w_per_m_k": 0.143, "along_x_y_and_z_at_300_k_w_per_m_k": [0.166, 0.117, 0.146], "by_temperature_w_per_m_k": {"100 K": 0.126, "150 K": 0.135, "200 K": 0.14, "250 K": 0.142, "300 K": 0.143, "400 K": 0.144, "500 K": 0.145, "600 K": 0.145}}, "run_times": ["r²SCAN+rVV10 relaxation, perturbation theory and Allen–Feldman sums in our DFT code (96 atoms): 663 s on 16 vCPUs (AMD EPYC)."]}